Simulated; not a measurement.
{"formula": "Li3IBr2", "space_group": "Cc", "property": "spin–orbit splittings at the band edges", "method": {"name": "r²SCAN with spin–orbit coupling", "program": "dft", "known_error": "In our tests on 11 semiconductors with no atom heavier than tellurium, r²SCAN's split-off energies were typically 5% under the measured ones (in Carrier and Wei, arXiv:cond-mat/0403409), while its gaps are usually too narrow, and its spin splittings have had only one test against measurement (Sakano et al., arXiv:1205.3005)."}, "notes": ["The bands, and so the gap, were made self-consistent with spin–orbit coupling, with no atom moved.", "The remaining notes are on the crystal's structure and ground state.", "The gap of a halide in r²SCAN+rVV10 is typically 25 to 35% too narrow, by our tests.", "With spin–orbit coupling a gap in r²SCAN+rVV10 is usually too narrow, so it needn't be nearer the real one than the gap without."], "caution": "Some of these results are doubtful; see the notes after them.", "values": {"r²SCAN_gap_without_the_coupling_eV": 5.13, "r²SCAN_gap_with_the_coupling_eV": 4.91, "valence_top_at": "Γ", "conduction_bottom_at": "Γ", "valence_spin_splitting_meV": 0, "valence_spin_splitting_coefficient_α_eV_Å": "under 0.05", "conduction_spin_splitting_meV": 0, "conduction_spin_splitting_coefficient_α_eV_Å": "under 0.05"}, "structure": {"cell": {"a": 7.338, "b": 12.695, "c": 7.328, "beta": 109.45}, "sites": [["Li", "4a", 0, 0.0827, 0], ["Li", "4a", 0.031, 0.2367, 0.502], ["Li", "4a", 0.0356, 0.405, 0.0261], ["I", "4a", 0.3963, 0.0871, 0.1322], ["Br", "4a", 0.3962, 0.2541, 0.6353], ["Br", "4a", 0.3974, 0.418, 0.1345]], "relaxed_in": "r²SCAN+rVV10", "starting_structure": "a calculated one from the Alexandria database"}, "ground_state": {"method": "r²SCAN+rVV10", "program": "dft", "energy_above_hull_meV_per_atom": 17, "magnetic_order": "none"}, "notes_on_the_results": {"notes": ["Without the coupling, the valence edge at Γ has three levels within 206 meV. With it, the second pair of levels there lies 161 meV lower than the first, and the third 414 meV lower. The closest fit to one threefold level has a split-off energy of 298 meV. That doesn't count as a value, since without the coupling another level lies only 163 meV beyond them, and may be among those pairs.", "Without the coupling, the conduction edge isn't a threefold level that lies clear of the other bands, so it gets no split-off energy.", "Spins at the valence edge: the band's two branches lie within 1 meV of each other. Near Γ they have no splitting that is linear in k, or one with a coefficient under 0.05 eV Å. The fit gives about 0.006, which is too small to be resolved here.", "Spins at the conduction edge: the band's two branches lie within 1 meV of each other. Near Γ they have no splitting that is linear in k, or one with a coefficient under 0.05 eV Å."]}, "run_times": {"this_property": ["r²SCAN single point, 2 runs (12 atoms): 17 s (30 k-points) and 53 s (5×5×5 k-mesh) on 4 vCPUs (Intel Xeon).", "r²SCAN single point with band energies (12 atoms, 30 k-points, bands at 83 k-points): 16 s on 16 vCPUs (Intel Xeon).", "r²SCAN single point with band energies (12 atoms, 30 k-points, bands at 18 k-points): 32 s on 4 vCPUs (Intel Xeon).", "r²SCAN+SOC single point with band energies (12 atoms, 30 k-points, with a search for the band edges over many further k-points): 45 s on 16 vCPUs (Intel Xeon).", "Together these used 23 vCPU-minutes."]}}